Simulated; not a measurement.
{"formula": "Cd7ZnTe8", "space_group": "F-43m", "property": "point defect", "of": {"defect": "Li on Cd's site", "site": ["Cd", "24g", 0.0015, 0.25, 0.25]}, "method": {"name": "r²SCAN+rVV10 supercell at one k-point, searched from several starting structures in PBEsol, corrected for its size, and set against HSE06's band edges", "program": "VASP 6.6.1, with our DFT code for the band edges and the permittivity, and pydefect 0.10.1 for the correction", "known_error": "Twenty-four acceptors' levels were 0.26 eV from measured ones on average, and mostly too deep; formation energies were 0.5 eV off for Schottky and Frenkel pairs, nearly all in halides, and a like calculation of neutral oxygen vacancies was 0.8 eV off."}, "notes": ["Only the nearest neighbours are listed, so longer bonds may be left out.", "The remaining notes are on the crystal's structure and ground state.", "Without spin–orbit coupling, a narrow gap in r²SCAN+rVV10 of a compound of Sb, Te, Hg or Tl can be too wide as well as too narrow.", "With spin–orbit coupling a gap in r²SCAN+rVV10 is usually too narrow, so it needn't be nearer the real one than the gap without."], "caution": "The crystal's structure or ground state is in some doubt; see the notes after the results.", "structure": {"cell": {"a": 12.924}, "sites": [["Cd", "4a", 0, 0, 0], ["Cd", "24g", 0.0015, 0.25, 0.25], ["Zn", "4b", 0.5, 0.5, 0.5], ["Te", "16e", 0.3804, 0.3804, 0.3804], ["Te", "16e", 0.8749, 0.8749, 0.8749]], "relaxed_in": "r²SCAN+rVV10", "starting_structure": "an ordered model of a disordered alloy, made by putting other elements into a structure from the Materials Project or the Crystallography Open Database and relaxing it with the learned potential PET-OMat"}, "values": {"host_band_gap_eV": 1.61, "stable_charges": [0, -1], "transition_levels": [{"charges": "0/-1", "above_valence_band_eV": 0.08, "below_conduction_band_eV": 1.53, "kind": "shallow acceptor"}], "formation_energy_with_fermi_level_at_valence_band_top_eV": {"+1": 1.21, "0": 0.87, "-1": 0.95}, "formation_energy_with_fermi_level_in_mid_gap_eV": 0.15, "growth_for_these_energies": {"favours_the_defect": "most", "chemical_potentials_from_elements_at_0_K_eV": {"Li": -1.77, "Cd": -1.03}, "in_equilibrium_with": ["the phases into which the crystal would decompose, in its place", "elemental Te", "solid ZnTe from the Materials Project", "solid Li₂Te from the Materials Project"]}}, "ground_state": {"method": "r²SCAN+rVV10", "program": "our DFT code", "energy_above_hull_meV_per_atom": 7, "magnetic_order": "none"}, "notes_on_the_results": {"notes": ["Charges from +1 to −1 were calculated, in a supercell of 64 atoms whose images lie 12.9 Å apart. There, at one mean-value k-point, away from Γ, VASP relaxed eight defect structures with PBEsol, and then, with r²SCAN+rVV10, the best at each charge that the defect held. A relaxation stops, often at its first step in the second functional, once it is predicted to gain under 4 meV more in the first or 8 meV in the second, and that gain is counted. One that runs out of steps may have up to 50 meV left. The size correction (after Kumagai and Oba) uses a static permittivity of 10.5. Of two sites it is on the one that is lowest at a charge of −1, by 0.01 eV in PBEsol. Its other charges were started only there, and on another site its levels may differ.", "Aligned by the mean electrostatic potential, HSE06's valence-band top lies 0.22 eV below r²SCAN+rVV10's, and its conduction-band bottom 0.20 eV above r²SCAN+rVV10's, whose gap is 1.18 eV with the supercell's settings. These values leave out spin–orbit coupling, which narrows the ground state's gap by 0.26 eV. Unless it is said below, a deep level stays put while those edges move, so its depth changes by that edge's shift.", "The level (0/−1) is shallow: no deeper state of its hole was found by a search that began in PBEsol, and a hydrogen-like model with a calculated band mass of 0.63 free-electron masses binds it by roughly 0.078 eV. No positive state was found to be stable in the gap (though the crossing (+1/−1) lies only 0.13 eV inside the valence band).", "At a charge of −1, it has 4 Te at 2.71 to 2.75 Å, where Cd had 4 Te at 2.82 Å.", "At a charge of +1 it or the atoms near it can rearrange, but the best such structure that was found misses being stable by 0.34 eV where it comes nearest: it has 4 Te at 2.63 to 2.79 Å, where Cd had 4 Te at 2.82 Å, and lies 0.7 Å off the site, and 2 Te atoms have moved 0.9 Å towards the defect's site.", "These energies put the crystal 7 meV per atom above its competing phases of other formulas, which is within the functional's error, so it is taken as level with them, which narrows the chemical potentials' range or fixes them.", "With the Fermi level less than 0.65 eV below the conduction-band bottom its energy is below zero, so it would form until it had pushed the Fermi level back.", "The remaining notes are on the crystal's structure and ground state.", "The ground state's band edges weren't searched for again with spin–orbit coupling, so its gap with that may be too wide."]}, "run_times": {"this_property": ["Our DFT code, r²SCAN single point, 2 runs (16 atoms): 9 s (16 k-points) and 15 s (4×4×4 k-mesh) on 4 vCPUs (AMD EPYC).", "Our DFT code, r²SCAN single point with band energies, 3 runs (16 atoms): from 8 s (16 k-points, bands at 2 k-points) to 26 s (16 k-points, bands at 22 k-points) on 4 vCPUs (AMD EPYC), summing to 53 s.", "Our DFT code, HSE06 single point (16 atoms, 3×3×3 k-mesh): 67 s on 16 vCPUs (AMD EPYC).", "Our DFT code, r²SCAN DFPT Γ-point phonons, permittivity and Born charges with their ground state (16 atoms, 4×4×4 k-mesh, 4×4×4 k-mesh for the density and further k-points of its own for the field's response): 3.0 min on 16 vCPUs (AMD EPYC).", "pydefect, finite-size charge corrections, 7 runs: 2 to 3 s each on 4 vCPUs, summing to 17 s.", "Its runs, timed or not, include those on the perfect crystal, and any on an element, but not those behind its hull of competing phases."]}}